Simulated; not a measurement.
{"fragment": "AlH3(N(CH3)3)", "formula": "AlC3H12N", "covered_by": "hfac*, 2 in the cell, or 1.1 a nm²", "abbreviations": {"hfac": "hexafluoroacetylacetonate, C5HO2F6"}, "face": "θ-CuAl₂(001)", "about": "Part of a network of reactions for the thermal atomic layer deposition of CuAl2 on itself. The slab was cut from the crystal at rev-vdW-DF2's lattice (a = 6.044, c = 4.870 Å), and is 7.1 Å thick, with its lowest 55% of atoms held and Al outermost. In rev-vdW-DF2 it had the lowest surface energy of 29 endings of 9 low-index faces that aren't polar, each in its smallest cell, at chemical potentials midway between those of the film's equilibria with its two neighbouring solids. In rev-vdW-DF2's tests of this slab with Cl, CO and an adatom, a finer k-mesh than the energies' moved an energy of adsorption by up to 0.07 eV (5.8%), a wider cell (where the site was the same) by 0.02 eV (1.8%), and more held layers by 0.10 eV (8.0%), where the percentages are of those energies' mean size. The film is taken to be this form of the crystal, though it may grow in another, or be amorphous.", "method": "Plane-wave PAW DFT in our DFT code. rev-vdW-DF2 made the structures and vibrations, from starts that learned potentials proposed, and r²SCAN+rVV10, optB88-vdW and RPBE are single points on those structures. optB88-vdW is close kin to rev-vdW-DF2, so their agreement shows little. RPBE has no dispersion, so it binds large fragments too weakly, to the slab and to each other. A star marks what is adsorbed. Energies are electronic, with no zero-point energy unless they say so. PET-MAD ran with D3 dispersion. The slab is Al80Cu30, with its lowest 60 atoms held, in a cell of 1.83 nm² by 25 Å, with a dipole correction. Its k-mesh is 2×2 shifted for structures and 3×3 for energies, which are extrapolated from a Gaussian smearing of 0.2 eV. Each energy had a search for lower electronic states. rev-vdW-DF2's also tested for a magnet, and the other methods have spin only where it found one. In a bond or a structure the slab's atoms are marked (s) and the layer's (l), and z is from the slab's highest atom under the layer alone. Atoms count as bonded within 1.22 times the sum of their covalent radii plus 0.1 Å, and hollows of different stacking aren't told apart. Wavenumbers are with the slab held still, so by the reduced mass the stretch of a bond to one of its atoms is too low, by up to about half where that atom is much the lighter. The layer is held still too, so the stretch of a heavy atom's bond to one of its light atoms can be several times too low. The layer's copies are spectators, and whatever the equation names is added to them. Every structure has that same count, which stay whole on the slab but are arranged anew, and its energy is taken against the layer alone, as its own search arranged it, which needn't be the lowest way. What is added can squeeze the spectators into the rest of a small cell, which can cost more than on a wide face at this coverage. Only a metal atom that is added, bare or in a complex, may bond to spectators, and not if one of its ligands is their like. Any other bond to one counts as another species, and so as another step. Whether such a layer would form, or last at a process's temperature, isn't tested here.", "the_layer_alone_in_rev-vdW-DF2": {"copies_by_their_bonds": {"C to 1 Al; O to 1 Al; O to 2 Al": 2}}, "known_errors": ["Against 9 binding energies of H, O and small molecules on Ru, Rh and Ir, derived from measurements, the mean absolute error was 0.33 eV (29% of the mean size) in rev-vdW-DF2, 0.49 (43%) in r²SCAN+rVV10, 0.33 (29%) in optB88-vdW and 0.29 (25%) in RPBE. In rev-vdW-DF2, all of them were too strong. RPBE's error is mostly that of NH₃ and two alkanes, which it binds too weakly or not at all. In rev-vdW-DF2, 7 differences between them of over 0.2 eV (0.61 on average) were 25% off, and 100% had the right sign. So rev-vdW-DF2 missed our pass mark (0.2 eV and 25%, with differences under 50% off and 85% right in sign). Trends between faces are barely tested. No measured case had a halogen, a precursor or a large ligand, or was on Mo or a compound.", "In all 26 whole reactions that were checked against tabulated enthalpies (of metal halides, carbonyls and RuO₄), all four methods put the way from the gaseous precursor to the film too far uphill, by a mean 1.6 to 1.9 eV a molecule (47% to 57% of the mean size). Their spread doesn't show this error, and how it's shared among the steps is unknown.", "That check is of clean faces. Among spectators only two values were checked, water's binding among O on Ru and CO's barrier to burning among O on Rh (with 0.44 of a layer, against the measured 0.5), and the mean absolute error was 0.18 eV (20% of the mean size) in rev-vdW-DF2, 0.33 (37%) in r²SCAN+rVV10, 0.18 (21%) in optB88-vdW and 0.27 (30%) in RPBE. These are too few for a pass.", "A lower arrangement may exist. A fragment that is no step's reactant has seldom had such a start.", "Of 161 random states and tops on covered faces, a search twice as long from another seed found one lower by over 0.1 eV for 29 (18%), by 1.12 eV at most, and only a higher one for 25. It found one for 1 of the 2 that had none.", "In 14 random cases with no spin in the narrower cells, VASP's r²SCAN+rVV10 gave the saddles' heights over their two ends within 0.008 eV of this program's on average (1.0% of their mean size), and 0.04 eV at worst."], "search": "The learned potential PET-MAD relaxed 56 starts, and then 32 changes to the lowest. The starts brought the free molecule down onto the layer or into a hole in it, or took its poses from the clean face, so a lower form may lie behind a barrier. Another learned potential relaxed the lowest again. DFT relaxed 4 of the proposed structures.", "reaction": "AlH3(N(CH3)3)(g) → AlH3(N(CH3)3)*", "its_energy_eV": {"covered": {"rev-vdW-DF2": -1.94, "r²SCAN+rVV10": -2.19, "optB88-vdW": -1.98, "RPBE": -1.01, "range": "1.18 eV, 66% of their mean size (0.25 eV without RPBE)", "signs": "agree"}, "clean": {"rev-vdW-DF2": -1.75, "r²SCAN+rVV10": -2.0, "optB88-vdW": -1.72, "RPBE": -1.04}}, "rise_from_the_clean_face_eV": {"rev-vdW-DF2": -0.19, "r²SCAN+rVV10": -0.19, "optB88-vdW": -0.25, "RPBE": 0.04, "range": "0.29 eV, 173% of their mean size (0.06 eV without RPBE)", "signs": "differ, but only by RPBE's"}, "entrance": "PET-MAD pressed the molecule through the layer onto the slab and lifted it off in several ways, and DFT relaxed only the highest point of the lowest one or two, with the height of its centre held and springs that keep its bonds from stretching far, which can raise it. A point whose layer then moved by over 0.8 Å is passed over, so the easiest way in may be lower. It lay 5.2 Å from the slab, and at -0.20 eV against the free molecule in rev-vdW-DF2. So no clear barrier over the gas was seen, but the potential may hide one further in. The layer moved by up to 0.5 Å in that relaxation, so a point further in may lie higher.", "in_rev-vdW-DF2": {"bonded": "Al to 4 Al and 1 Cu; H to 1 Al (×3)", "bonded_on_the_clean_face": "Al to 4 Al and 1 Cu; H to 1 Al (×3)", "bonds_to_the_slab_Å": {"Al1–Cu(s)": [2.56], "Al1–Al(s)": [2.79, 2.79, 2.79, 2.82], "H15–Al(s)": [1.73], "H16–Al(s)": [1.81], "H17–Al(s)": [1.73]}, "own_bonds_Å": {"Al1–N6": 2.08, "C2–N6": 1.49, "N6–C7": 1.49, "N6–C11": 1.49, "Al1–H15": 1.76, "Al1–H16": 1.74, "Al1–H17": 1.82}, "bader_charge_e": -0.55, "bader_charges_e": {"Al1": 1.89, "C2": 0.29, "N6": -1.13, "C7": 0.28, "C11": 0.28}, "work_function_eV": {"the_layer_alone": 4.77, "with_it": 4.03}, "wavenumbers_cm-1": "49 65 68 122 158 180 237 250 277 297 303 332 412 420 497 504 591 707 796 975 976 1032 1033 1076 1079 1110 1196 1211 1223 1224 1263 1381 1388 1393 1422 1424 1429 1432 1438 1450 1454 1460 2937 2938 2941 3014 3017 3023 3047 3049 3054", "to_the_nearest_spectators_Å": ["H12–F(l) 2.59", "H10–F(l) 2.72"], "structure_Å": "Al1 0.00 0.00 1.29; C2 1.65 0.14 3.73; H3 2.39 0.67 3.11; H4 1.81 -0.94 3.62; H5 1.78 0.42 4.79; N6 0.28 0.49 3.29; C7 0.06 1.94 3.49; H8 0.16 2.19 4.56; H9 0.79 2.51 2.90; H10 -0.95 2.21 3.15; C11 -0.72 -0.28 4.09; H12 -1.73 -0.02 3.75; H13 -0.56 -1.35 3.94; H14 -0.61 -0.03 5.15; H15 1.51 -0.90 1.30; H16 -0.85 -1.51 1.43; H17 -1.64 0.77 1.47; Cu(s) -0.13 0.02 -1.27; Al(s) -2.00 1.36 -0.11; Al(s) 1.36 1.89 -0.23; Al(s) -1.62 -1.79 -0.18; Al(s) 1.71 -1.54 -0.29; F(l) -3.73 -1.61 4.14; F(l) -1.66 4.61 4.21"}, "notes": ["Some of the clean face's values are from a cell of another width."], "run_times": ["a search for a fragment's layers with the learned potential PET-MAD (208 atoms): 3,384 s on 16 vCPUs (AMD EPYC).", "anneals by molecular dynamics, and relaxations with a learned potential, and not DFT (138 atoms): 66 s on one shared H100.", "relaxations with a learned potential, and not DFT, 2 runs (138 to 155 atoms): 2 s each on one shared H100.", "rev-vdW-DF2 relaxation of a slab in our DFT code, 8 runs (138 to 155 atoms): 101 to 1,061 s each on 16 vCPUs (AMD EPYC, Intel Xeon).", "rev-vdW-DF2 single point on a slab in our DFT code, with a search for lower electronic states, 4 runs (138 to 155 atoms): 42 to 832 s each on 16 vCPUs (AMD EPYC, Intel Xeon).", "a search for a fragment's poses with the learned potential PET-MAD (127 atoms): 2,120 s on 16 vCPUs (Intel Xeon).", "a search for a fragment's poses among spectators with the learned potential PET-MAD (155 atoms): 1,742 s on 16 vCPUs (Intel Xeon).", "r²SCAN+rVV10 single point on a slab in our DFT code, with a search for lower electronic states, 4 runs (138 to 155 atoms): 188 to 542 s each on 16 vCPUs (AMD EPYC, Intel Xeon).", "optB88-vdW single point on a slab in our DFT code, with a search for lower electronic states, 4 runs (138 to 155 atoms): 84 to 379 s each on 16 vCPUs (AMD EPYC, Intel Xeon).", "RPBE single point on a slab in our DFT code, with a search for lower electronic states, 4 runs (138 to 155 atoms): 67 to 141 s each on 16 vCPUs (AMD EPYC).", "rev-vdW-DF2 force constants of an adsorbate by finite differences in our DFT code, 3 runs (155 atoms): 789 to 1,008 s each on 16 vCPUs (AMD EPYC).", "rev-vdW-DF2 relaxation with a molecule's height held in our DFT code, with the learned potential PET-MAD choosing the steps, 2 runs (155 atoms): 358 to 555 s each on 16 vCPUs (Intel Xeon).", "a run of our DFT code that needed more memory, 2 runs (138 to 155 atoms): 273 to 497 s each on 16 vCPUs (AMD EPYC, Intel Xeon).", "rev-vdW-DF2 single point on a slab in our DFT code, with a search for lower electronic states, 2 runs (138 to 155 atoms): 187 to 255 s each on 32 vCPUs (AMD EPYC)."]}